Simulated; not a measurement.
{"formula": "CsH5P2O6", "space_group": "C2/c", "property": "Seebeck coefficient against doping and temperature", "of": {"carriers": "electrons"}, "method": {"name": "Boltzmann equation at a constant relaxation time, on HSE06's bands with spin–orbit coupling, as our own script fitted them to its levels and r²SCAN's", "program": "The DFT code and BoltzTraP2 26.3.1", "known_error": "In our only tests with gaps over 1 eV in r²SCAN, on three oxides and TiCoSb, whose gaps reach 2.2 eV, it fell short of all 14 measured coefficients, typically by a third."}, "notes": ["BoltzTraP2 interpolated the bands from 135 k-points that symmetry leaves distinct, and misses further points near the edges by about 1 meV.", "Each mass is that of one parabolic band with as many electrons and the same conductivity or Seebeck coefficient.", "The values without an axis are for grains of all orientations side by side. In so low a symmetry the axes are the conductivity's principal ones, which are found anew at each doping and temperature.", "While one sign of carrier conducts, the coefficient depends on how the relaxation time changes with energy, and not on its length. The second set of values has scattering in proportion to the density of states, which in doped crystals missed measurements by more, nearly always falling short, and sometimes had the wrong sign.", "The highest power factor is sought among the dopings of 10¹⁷ to 10²¹ per cm³ that give the coefficient the carriers' own sign, and leave the Fermi level within 0.5 eV of the gap.", "Doping only moves the Fermi level in the static crystal's bands, which is crude at 10²¹ per cm³. Phonon drag and polarons are left out, and whether the crystal can be so doped or so heated isn't calculated.", "The remaining notes are on the crystal's structure and ground state.", "The gap in r²SCAN is typically 20 to 30% too narrow, by our tests."], "caution": "Some of these results are doubtful; see the notes after them.", "values": {"net_doping_per_cm3": [1e+18, 1e+19, 1e+20, 1e+21], "seebeck_coefficient_microvolt_per_K": {"300 K": [-574, -377, -192, -71], "600 K": [-675, -477, -283, -109], "900 K": [-719, -520, -323, -132]}, "seebeck_coefficient_with_scattering_by_density_of_states_microvolt_per_K": {"300 K": [-508, -311, -129, -46], "600 K": [-610, -412, -221, -83], "900 K": [-670, -472, -277, -106]}, "seebeck_coefficient_by_axis_microvolt_per_K": {"best conducting": {"300 K": [-583, -386, -202, -81], "600 K": [-688, -490, -296, -118], "900 K": [-728, -529, -332, -135]}, "second": {"300 K": [-566, -369, -182, -55], "600 K": [-658, -460, -266, -97], "900 K": [-707, -508, -312, -127]}, "third": {"300 K": [-571, -374, -191, -67], "600 K": [-675, -477, -283, -105], "900 K": [-718, -519, -322, -132]}}, "conductivity_over_relaxation_time_1e18_per_ohm_m_s": {"300 K": [0.024, 0.24, 2.3, 17], "600 K": [0.019, 0.19, 1.9, 15], "900 K": [0.016, 0.16, 1.6, 14]}, "conductivity_over_relaxation_time_by_axis_1e18_per_ohm_m_s": {"best conducting": {"300 K": [0.031, 0.31, 3.0, 27], "600 K": [0.027, 0.27, 2.7, 25], "900 K": [0.024, 0.24, 2.4, 22]}, "second": {"300 K": [0.03, 0.3, 2.8, 16], "600 K": [0.022, 0.21, 2.1, 15], "900 K": [0.017, 0.17, 1.6, 13]}, "third": {"300 K": [0.011, 0.11, 1.0, 7.1], "600 K": [0.009, 0.09, 0.87, 6.8], "900 K": [0.0075, 0.075, 0.74, 6.1]}}, "fermi_level_above_the_conduction_band_bottom_eV": {"300 K": [-0.11, -0.05, 0.02, 0.15], "600 K": [-0.28, -0.16, -0.04, 0.13], "900 K": [-0.48, -0.3, -0.11, 0.11]}, "conductivity_mass_in_electron_masses": {"300 K": [1.2, 1.2, 1.2, 1.7], "600 K": [1.5, 1.5, 1.5, 1.8], "900 K": [1.7, 1.7, 1.8, 2.1]}, "seebeck_mass_in_electron_masses": {"300 K": [1.9, 1.9, 1.9, 2.4], "600 K": [2.0, 2.0, 2.1, 2.0], "900 K": [1.9, 1.9, 1.9, 1.7]}, "highest_power_factor_over_relaxation_time_1e10_W_per_m_K2_s": {"300 K": 9.3, "600 K": 21, "900 K": 26}, "doping_at_that_power_factor_per_cm3": {"300 K": 3e+20, "600 K": 5e+20, "900 K": 5e+20}, "seebeck_coefficient_at_that_power_factor_microvolt_per_K": {"300 K": -120, "600 K": -161, "900 K": -183}, "gap_of_these_bands_eV": 8.21}, "structure": {"cell": {"a": 10.235, "b": 12.148, "c": 6.894, "beta": 119.06}, "sites": [["Cs", "4e", 0, 0.182, 0.25], ["H", "4e", 0, 0.9011, 0.25], ["H", "8f", 0.1396, 0.3449, 0.8696], ["H", "8f", 0.1879, 0.4325, 0.404], ["P", "8f", 0.2329, 0.4049, 0.0609], ["O", "8f", 0.1129, 0.0984, 0.9245], ["O", "8f", 0.1712, 0.4742, 0.518], ["O", "8f", 0.225, 0.3587, 0.2572]], "relaxed_in": "r²SCAN", "starting_structure": "a calculated one from the Materials Cloud three-dimensional crystals database, as copied in the data set Massive Atomic Diversity"}, "ground_state": {"method": "r²SCAN", "program": "dft", "energy_above_hull_meV_per_atom": 19, "magnetic_order": "none"}, "notes_on_the_results": {"notes": ["The bands are r²SCAN's, corrected by a fit to HSE06's own levels at 48 k-points. Near the edges the fit misses a point that is left out of it by about 9 meV, on average.", "The bands have a gap of 8.21 eV, against a gap of 7.16 eV in r²SCAN with spin–orbit coupling.", "Within 0.3 eV of their bottom, the conduction bands have minima at a point near k = (0, 0.4, 0) (2 valleys). Here k is in the reciprocal axes of the conventional cell. Near the valence band's top the fit misses one of HSE06's own levels by 37 meV. Valleys with a barrier of under 15 meV between them count as one."]}, "run_times": {"this_property": ["r²SCAN+SOC single point with band energies, 5 runs (28 atoms, 36 k-points): from 15 s (bands at 6 k-points) to 41 s (bands at 62 k-points) on 16 vCPUs (AMD EPYC), summing to 2.3 min.", "Gaussian-process model of a hybrid's correction to the bands, 4 runs: 2 to 3 s each on 4 vCPUs (AMD EPYC), summing to 9 s.", "HSE06+SOC single point with band energies, 3 runs (28 atoms, 12 k-points, light settings): from 68 s (bands at 12 k-points) to 2.5 min (bands at 18 k-points) on 16 vCPUs (AMD EPYC), summing to 5.2 min.", "BoltzTraP2, band interpolation and Boltzmann transport (28 atoms, 20 bands, 135 irreducible k-points): 8 s on 4 vCPUs (AMD EPYC).", "BoltzTraP2, band interpolation and search for valleys (28 atoms, 20 bands, 135 irreducible k-points): 3 s on 4 vCPUs (AMD EPYC).", "Together these used 2.0 vCPU-hours."]}}